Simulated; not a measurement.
{"property": "core-level binding energies and their shifts (XPS)", "surface": "Ir(111), with a quarter layer of O in fcc hollows (2×2)", "species": "HCHO (formaldehyde), adsorbed whole. Its C is bonded to 1 Ir of the surface; its O is bonded to 2 Ir of the surface.", "structure_from": "r²SCAN+rVV10 in our DFT code relaxed it, after a search with a learned potential. It's the lowest structure found in which the adsorbate stays whole, but the search also met a lower product of a reaction. In that functional it lies at -1.07 eV from the clean slab and the free adsorbate.", "slab": "The slab was cut from the bulk crystal, with 4 atomic layers. The lowest 2 are held at the bulk's places. Here its cell has 64 Ir, 5 O, C and 2 H in all, on 1.02 nm², which makes 0.98 of the added species per nm².", "definition": "A binding energy is the energy that takes one electron out of that atom's core shell, with the other electrons relaxed and the nuclei held, as in the main line of an X-ray photoelectron spectrum (XPS). It counts from the Fermi level. For a shift from a gas, the clean face's work function is added. A shift is this line less the other, so that a positive one is a higher binding energy. Its initial-state part is the change in the depth of the shell's Kohn–Sham level without a hole, and its final-state part is the rest, which is negative where the hole is better screened. Satellites, multiplets and vibrations are left out.", "method": "Plane-wave PAW DFT in VASP 6.6.1, in r²SCAN, RPBE and PBEsol, all on that one structure, with a cutoff of 450 eV, real-space projectors, Gaussian smearing of 0.15 eV, a shifted 3×3 mesh, and the Coulomb kernel cut off across the vacuum. The PAW files are Ir, O, C and H. Each energy is the difference of two self-consistent total energies, with and without the hole (ΔSCF). The hole is spherical and has no spin, and the rest of the core is frozen. The runs have no spin. The electron goes to the Fermi level. Our own classical correction, for a charge and its mirror image with the calculated dipole, takes out the repulsion of the hole's periodic images. Charges are Bader's, from critic2, and count the hole's own. They're only a rough guide to a shift, since a hole makes its atom's basin swell, and the border between two atoms of one element moves easily. So a species' gain of Bader electrons overstates what the hole draws from the slab, most of all where its atom is bonded to the surface. A bond here is a distance within about 0.4 Å of the sum of two covalent radii.", "scale": "The calculation gives only differences, so each functional is made to match one measured line of each element, which no shift depends on: O 1s at 539.9 eV in H2O gas (as given by Ozaki et al., 2016); C 1s at 290.84 eV in CH4 gas (as given by Wang and Chong, 2025); Ir 4f7/2 at 60.8 eV from the Fermi level in iridium (as given by the X-Ray Data Booklet).", "known_errors": "Our lab check was on faces of metals, clean and with atoms or small molecules. r²SCAN missed 19 measured shifts of the substrate's own top atoms by 0.07 eV on average, or 20% of their mean size (RPBE by 0.06 eV and PBEsol by 0.06 eV), and by 0.1 at most, and had the right sign in 15 of the 15 of 0.2 eV or more. It missed 34 binding energies by 0.20 eV on average, or 0.05% (RPBE by 0.26 eV and PBEsol by 0.27 eV), and by 0.7 at most. In a change of those from one species or surface to another it missed by 0.29 eV, or 23% of the changes' mean size. That met our own marks. On the molecules by which we chose the PAW files, r²SCAN's shifts differed on average from those of all-electron PySCF, whose whole core relaxes, by 0.03 eV for O (2%; 8 molecules; 0.05 eV in the final-state part alone) and 0.05 eV for C (1%; 10 molecules; 0.03 eV in the final-state part alone). No all-electron calculation has tested the frozen core of Ir. In tests on Al, Cu or Ru, a line moved by 0.02 eV on average and 0.07 at most with the holes twice as far apart, at the same coverage (6 holes, in PBEsol); by 0.01 eV on average and 0.02 at most with a finer k-mesh (6 holes, in PBEsol); by 0.04 eV on average and 0.14 at most with a cutoff of 600 eV and exact projectors (6 holes, in r²SCAN). At the top of a tall species the holes' distance moved one by 0.11 eV. No thicker slab of a metal was tested. No shift of a surface species from a free molecule was checked against measurements, and such a one also has the error of the face's vacuum level. The lines are for this coverage, and include the field of the species in the other cells. In three PBEsol tests outside metals, a quarter of the coverage moved a line by 0.14 to 0.37 eV, or 14 to 27% of the species' change to the vacuum level. A line also depends on its structure: bonds 0.02 Å shorter moved one molecule's Hf 4f by 0.22 eV.", "substrate": {"about": "Its own lines are of a hole in a supercell of 64 atoms of the bulk crystal, at the slab's calculated lattice. The scales' crystals have lattices of their own, so even a pure metal's line can differ a little from the one that sets its scale.", "binding_energy_eV": {"Ir 4f7/2": {"r²SCAN": 60.81, "RPBE": 60.81, "PBEsol": 60.81}}, "clean_face's_work_function_eV": {"r²SCAN": 5.71, "RPBE": 5.47, "PBEsol": 5.73}, "work_function_with_the_species_in_r²SCAN_eV": 5.5}, "lines": [{"line": "O 1s", "atom": "O1", "which_is": "O in HCHO, bonded to C, and to 2 Ir of the surface", "atoms_like_it_with_itself": 1, "bond_lengths_ang": {"C": [1.42], "surface Ir": [2.14, 2.14]}, "height_over_the_clean_face's_outermost_heavy_atom_ang": 0.6, "binding_energy_eV": {"r²SCAN": 530.46, "RPBE": 530.58, "PBEsol": 530.77}, "shifts": [{"from": "free HCHO's O bonded to C", "eV": {"r²SCAN": -3.28, "RPBE": -3.41, "PBEsol": -3.1}, "initial-state_part_in_r²SCAN_eV": 2.01, "final-state_part_in_r²SCAN_eV": -5.29}], "in_r²SCAN": {"bader_charge_without_and_with_the_hole_e": [-0.91, -0.66], "species'_gain_of_bader_electrons_with_the_hole": 0.78, "correction_for_the_hole's_images_already_included_eV": 0.0}}, {"line": "C 1s", "atom": "C2", "which_is": "C in HCHO, bonded to 2 H and O, and to Ir of the surface", "atoms_like_it_with_itself": 1, "bond_lengths_ang": {"H": [1.09, 1.09], "O": [1.42], "surface Ir": [2.08]}, "height_over_the_clean_face's_outermost_heavy_atom_ang": 0.8, "binding_energy_eV": {"r²SCAN": 284.25, "RPBE": 284.35, "PBEsol": 284.42}, "shifts": [{"from": "free HCHO's C bonded to 2 H and O", "eV": {"r²SCAN": -4.68, "RPBE": -4.66, "PBEsol": -4.43}, "initial-state_part_in_r²SCAN_eV": -0.23, "final-state_part_in_r²SCAN_eV": -4.45}], "in_r²SCAN": {"bader_charge_without_and_with_the_hole_e": [0.3, -0.54], "species'_gain_of_bader_electrons_with_the_hole": 0.81, "correction_for_the_hole's_images_already_included_eV": -0.02}}, {"line": "Ir 4f7/2", "atom": "Ir3", "which_is": "surface Ir bonded to O and 9 Ir, and to O of the species", "atoms_like_it_with_itself": 2, "bond_lengths_ang": {"O": [2.04], "Ir": "2.58 to 2.91", "species O": [2.14]}, "height_over_the_clean_face's_outermost_heavy_atom_ang": -1.1, "binding_energy_eV": {"r²SCAN": 61.05, "RPBE": 61.03, "PBEsol": 61.03}, "shifts": [{"from": "the substrate's own line", "eV": {"r²SCAN": 0.24, "RPBE": 0.22, "PBEsol": 0.23}, "initial-state_part_in_r²SCAN_eV": 0.16, "final-state_part_in_r²SCAN_eV": 0.08}], "in_r²SCAN": {"bader_charge_without_and_with_the_hole_e": [0.42, 0.24], "correction_for_the_hole's_images_already_included_eV": 0.0}}, {"line": "Ir 4f7/2", "atom": "Ir4", "which_is": "surface Ir bonded to 9 Ir, and to C of the species", "atoms_like_it_with_itself": 1, "bond_lengths_ang": {"Ir": "2.70 to 2.76", "species C": [2.08]}, "height_over_the_clean_face's_outermost_heavy_atom_ang": -1.2, "binding_energy_eV": {"r²SCAN": 60.31, "RPBE": 60.34, "PBEsol": 60.34}, "shifts": [{"from": "the substrate's own line", "eV": {"r²SCAN": -0.49, "RPBE": -0.47, "PBEsol": -0.47}, "initial-state_part_in_r²SCAN_eV": -0.67, "final-state_part_in_r²SCAN_eV": 0.18}], "in_r²SCAN": {"bader_charge_without_and_with_the_hole_e": [0.04, -0.13], "correction_for_the_hole's_images_already_included_eV": 0.0}}], "agreement_of_the_functionals": {"shifts_whose_sign_they_agree_on": 4, "shifts_whose_sign_they_disagree_on": 0, "their_mean_span": "0.15 eV, or 7% of the shifts' mean size"}, "clean_face's_top_atoms'_binding_energies_in_r²SCAN_eV": ["O bonded to 3 Ir, 0.0 Å deep: 530.22", "Ir bonded to O and 9 Ir, 1.2 Å deep: 60.71", "Ir bonded to 9 Ir, 1.3 Å deep: 60.08", "Ir bonded to 12 Ir, 3.4 Å deep: 60.88"], "structure": {"about": "In Å, with z along the outward normal. The atoms with lines are numbered, and the rest of the species and the slab's nearest atoms follow.", "cell_ang": [[10.844, 0.0, 0.0], [-5.422, 9.391, 0.0], [0.0, 0.0, 20.0]], "atoms": ["O1 0.00 0.00 0.00", "C2 1.21 0.71 0.21", "Ir3 -0.91 0.97 -1.68", "Ir4 1.85 1.06 -1.75", "H 1.92 0.07 0.75", "H 1.00 1.64 0.74", "O -0.87 2.69 -0.57", "Ir 0.39 -1.26 -1.68", "O 1.89 -2.10 -0.58", "Ir -2.23 -1.29 -1.77", "Ir -3.59 1.07 -1.82", "Ir 4.55 1.01 -1.75", "Ir -0.85 -0.49 -3.97", "Ir 3.14 3.44 -1.75", "Ir 1.87 -0.48 -3.99", "Ir 0.52 1.86 -3.99", "Ir -2.18 1.84 -3.94", "Ir 3.29 -1.25 -1.75", "Ir 0.56 3.48 -1.75", "Ir 3.22 1.85 -3.99", "Ir -2.30 3.47 -1.74", "O 4.56 2.64 -0.54"]}, "run_times": ["the ground state of a slab in VASP, in PBEsol and then RPBE and then r²SCAN (72 atoms): 2,672 s on 16 vCPUs (AMD EPYC).", "a core hole of a slab in VASP, in PBEsol and then RPBE and then r²SCAN, 4 runs (72 atoms): 1,637 to 2,579 s each on 16 vCPUs (AMD EPYC, Intel Xeon)."]}